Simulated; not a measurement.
{"formula": "TiNbSi2P2", "space_group": "P4mm", "property": "orbital make-up of the electronic states", "method": {"name": "r²SCAN, with Löwdin's projections of the states", "program": "our DFT code", "known_error": "In our tests on 61 crystals, our DFT code and VASP agreed within 0.05 eV on a centre and 1 point on a share nine times in ten, but another choice of orbitals often changes a share by 10 to 60% of itself, and typically moves a centre by 0.1 eV, or by 0.3 for an early metal's d and 0.7 for a metal's p."}, "notes": ["Our DFT code projects the states on free atoms' orbitals, made orthogonal by Löwdin's method, and our own script averages over energy, so counts and shares are approximate.", "A shell's centre is the mean energy of the middle 80% of its filled states, over all its element's atoms, and its marks are the means around their 10% and 90% points. Its count includes its share of the bonds, so a formally empty shell has one too.", "Energies are from the Fermi level, and states are counted down to −17 eV. A shell may have gaps between its marks, so its centre is a mean and needn't be a level. Weight in a distant band can pull a mark far out, and the centre too.", "Densities of states are of both spins, and are converged to about 5%, except beside narrow peaks and in dips. Those at the Fermi level are averaged over about 0.1 eV, so beside a steep edge they take in its tail.", "The rest of the states lies in shells that aren't named, such as most elements' outer s, or in no orbital, as between the atoms. Most metals' empty p shells aren't projected on, so their neighbours' counts and shares take in part of that weight."], "values": {"filled_shells": {"Ti 3d": {"electrons_per_atom": 3.0, "centre_eV": -2.14, "lower_mark_eV": -6.6, "upper_mark_eV": -0.6}, "Nb 4d": {"electrons_per_atom": 4.4, "centre_eV": -3.07, "lower_mark_eV": null, "upper_mark_eV": -0.9}, "Si 3p": {"electrons_per_atom": 2.8, "centre_eV": null, "lower_mark_eV": null, "upper_mark_eV": -1.4}, "P 3p": {"electrons_per_atom": 3.5, "centre_eV": -3.35, "lower_mark_eV": -6.4, "upper_mark_eV": -1.2}}, "states_at_the_fermi_level_per_eV_per_atom": 0.27, "mean_states_per_eV_per_atom_in_ranges_from_the_fermi_level": {"−1.5 to 0 eV": 0.41, "−0.3 to 0 eV": 0.27, "0 to 0.3 eV": 0.25, "0 to 1.5 eV": 0.25}, "shares_at_the_fermi_level_percent": {"Ti 3d": 33, "Nb 4d": 27, "P 3p": 19, "Si 3p": 13, "the rest": 9}, "states_at_the_fermi_level_per_eV_per_atom_of_its_element": {"Ti 3d": 0.53, "Nb 4d": 0.44, "Si 3p": 0.1, "P 3p": 0.15}}, "structure": {"cell": {"a": 3.405, "c": 7.733}, "sites": [["Ti", "1a", 0, 0, 0], ["Nb", "1b", 0.5, 0.5, 0.4649], ["Si", "2c", 0.5, 0, 0.7347], ["P", "1a", 0, 0, 0.3344], ["P", "1b", 0.5, 0.5, 0.119]], "relaxed_in": "r²SCAN", "starting_structure": "a calculated one from the Open Quantum Materials Database"}, "ground_state": {"method": "r²SCAN", "program": "our DFT code", "energy_above_hull_meV_per_atom": 84, "magnetic_order": "none"}, "notes_on_the_results": {"notes": ["Part of Si 3p lies far down, among the s bands, which pull its lower mark down to −9.9 eV, and can pull its centre too, which comes out at −4.34 eV, so neither is given as a value.", "Part of Nb 4d lies far down, among the s bands, which pull its lower mark down to −8.1 eV, so that isn't given as a value.", "Within 1.5 eV of the Fermi level the density of states, per eV and atom and averaged over about 0.1 eV, is highest (0.66) at the lower end of that range. Within 1.5 eV of the Fermi level it is lowest (0.20) at +0.95 eV."]}, "run_times": {"this_property": ["Our DFT code, r²SCAN single point with density of states (6 atoms, 500 k-points, 3,249-point k-mesh for the density of states): 28 s on 4 vCPUs (AMD EPYC)."]}}